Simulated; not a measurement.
{"formula": "HfPd6Al", "space_group": "P4/mmm", "property": "relaxed structure and formation energy", "method": {"name": "r²SCAN", "program": "dft", "known_error": "On alloys and other crystals with few anions or none in our tests, it missed measured formation enthalpies by 0.05 eV per atom and volumes by 1.5% on average. Its competing phases and elements may have used any of our builds. Put on one zero, their energies agreed within 0.13 meV per atom in nine of ten, but about one magnetic run in fifty ended in another state."}, "notes": ["A learned potential took the relaxation's first steps, and DFT finished it. No distortion of lower symmetry was looked for, except any that an order of spins or orbitals brings, so the crystal may be unstable against one.", "The values with spin–orbit coupling rest on a further run, with no atom moved. All the others leave it out.", "The hull is built from a list of measured and predicted phases of these elements, in the same method. Most of those were relaxed by a learned potential and then loosely by DFT, which in a few left the potential's cell as it was.", "In our tests the cohesive energies of 22 transition metals missed by 0.4 eV per atom on average, and a compound carries its elements' errors in proportion.", "The states at the Fermi level are averaged over about 0.1 eV.", "A label such as Pd1 counts that element's sites, in the structure's order.", "The formation energy is relative to hcp Hf, fcc Pd (ferromagnetic in r²SCAN, unlike the real metal; the moments lower that metal by about 10 meV per Pd atom) and fcc Al."], "caution": "Some of these results are doubtful; see the notes after them.", "structure": {"cell": {"a": 3.95, "c": 7.769}, "sites": [["Hf", "1a", 0, 0, 0], ["Pd", "1c", 0.5, 0.5, 0], ["Pd", "1d", 0.5, 0.5, 0.5], ["Pd", "4i", 0, 0.5, 0.2564], ["Al", "1b", 0, 0, 0.5]], "relaxed_in": "r²SCAN", "before_relaxation": {"source": "a guess, made by putting other elements into another crystal's structure, and relaxing or resizing it with learned potentials", "space_group": "P4/mmm", "cell": {"a": 3.943, "c": 7.815}, "sites": [["Hf", "1a", 0, 0, 0], ["Pd", "1c", 0.5, 0.5, 0], ["Pd", "1d", 0.5, 0.5, 0.5], ["Pd", "4i", 0, 0.5, 0.2548], ["Al", "1b", 0, 0, 0.5]]}}, "values": {"formation_energy_eV_per_atom": -0.772, "energy_above_hull_meV_per_atom": 3, "cohesive_energy_eV_per_atom": 5.09, "band_gap_eV": 0.0, "states_at_fermi_level_per_eV_per_atom": 0.32, "unenhanced_sommerfeld_coefficient_mJ_per_K2_per_mol_of_atoms": 0.75, "density_g_per_cm3": 11.56, "volume_Å3_per_atom": 15.15, "magnetic_order": "none", "formation_energy_with_spin_orbit_eV_per_atom": -0.77, "band_gap_with_spin_orbit_eV": 0.0, "states_at_fermi_level_with_spin_orbit_per_eV_per_atom": 0.32, "dimensions_of_bonding": 3, "is_polar": false, "nearest_neighbours_Å": {"Pd–Al": 2.74, "Pd–Pd": 2.74, "Hf–Pd": 2.79}, "neighbours": {"Hf": "12 Pd (4 at 2.79 and 8 at 2.80 Å) [cuboctahedron]", "Pd1": "4 Hf at 2.79 Å and 8 Pd at 2.80 Å [cuboctahedron]", "Pd2": "8 Pd at 2.74 Å and 4 Al at 2.79 Å [cuboctahedron]", "Pd3": "8 Pd (2 at 2.74, 4 at 2.79 and 2 at 2.80 Å), 2 Al at 2.74 Å and 2 Hf at 2.80 Å [cuboctahedron]", "Al": "12 Pd (8 at 2.74 and 4 at 2.79 Å) [cuboctahedron]"}, "shortest_distances_of_other_pairs_Å": {"Hf–Al": 3.88, "Hf–Hf": 3.95, "Al–Al": 3.95}, "lowest_mixture_of_other_formulas": [{"formula": "Hf3Pd12Al", "space_group": "P4/mmm", "share_of_atoms": 0.545, "formation_energy_eV_per_atom": -0.834, "structure_is_from": "Alexandria"}, {"formula": "Pd5Al2", "space_group": "Pnma", "share_of_atoms": 0.318, "formation_energy_eV_per_atom": -0.731, "structure_is_by_analogy": true}, {"formula": "HfPd5", "space_group": "Cmmm", "share_of_atoms": 0.136, "formation_energy_eV_per_atom": -0.64, "structure_is_from": "the Materials Project"}], "energy_above_that_mixture_meV_per_atom": 3}, "notes_on_the_results": {"notes": ["Learned potentials relaxed some other structures of this formula and put them higher, and DFT didn't calculate them, so one may still be lower.", "The relaxed crystal is itself among the listed phases, one built by analogy with a form of HfPt₆Al.", "No lower state came from starting with parallel spins."]}, "run_times": {"relaxation_and_ground_state": ["The learned potential PET-MAD, first guess at the structure, which DFT may not use (8 atoms): 14 s on 4 vCPUs (AMD EPYC).", "r²SCAN single point, 5 runs (8 atoms): from 11 s (294 k-points, spin-polarised, light settings) to 15 s (810 k-points) on 4 vCPUs (AMD EPYC), summing to 63 s.", "r²SCAN relaxation (8 atoms, 294 k-points, 7 steps): 16 s on 4 vCPUs (AMD EPYC).", "r²SCAN single point with band energies (8 atoms, 384 k-points, bands at 186 k-points): 10 s on 4 vCPUs (AMD EPYC).", "r²SCAN single point with density of states (8 atoms, 144 k-points, 1,152-point k-mesh for the density of states): 16 s on 4 vCPUs (AMD EPYC).", "r²SCAN+SOC single point with density of states (8 atoms, 144 k-points, 1,152-point k-mesh for the density of states): 19 s on 16 vCPUs (AMD EPYC).", "Together these used 13 vCPU-minutes."]}}